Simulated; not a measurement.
{"series": "Core levels of the products of the adsorption of NiCp2 on Si(100)", "what_changes": "how the surface is ended", "about": "These values are gathered from the members' own records, and the series may have further members that aren't given here. A pair of members is compared in the methods that have both. The methods disagree on it if two put it in opposite orders, each by more than any stated margin, and it's otherwise too close to tell if one is within that margin. Signs are counted likewise. A percentage is null where the mean size is within the margin. Agreement between methods doesn't show that they're right.", "quantities": [{"quantity": "Ni 2p3/2 binding energy from the clean face's vacuum level, in eV", "methods_and_checks": ["Plane-wave PAW DFT in VASP 6.6.1, as the difference of total energies with and without a core hole, corrected on a surface for the hole's periodic images. Each functional takes the same structure, which r²SCAN+rVV10 in our DFT code relaxed, mostly from a learned potential's proposal. Each element's binding energies are tied to one measured line, so the functionals' agreement on their size shows little, and it's their changes between members that test them. The runs have a frozen core, and on our test molecules r²SCAN's 2p shifts of Al, Si, P and S were on average 6 to 7% larger than all-electron PySCF's, by up to 0.6 eV, and some metals' were off by as large a share or more. A small shift whose initial- and final-state parts nearly cancel can be off by a larger one. A member with unlike atoms of an element gives the sort that its note names. Unless the quantity names an element, that atom can be of another element from one member to the next, as the one that binds comes first. Outside metals each face has its own zero, its vacuum level, so a change of binding energy between faces includes that of their potentials, and spectra wouldn't show it as it stands. Members can differ in their site and coverage, and their own records have the known errors."], "members": [{"member": "Si(100)-(2×1), with one H on each dimer atom", "note": "2p3/2 of Ni in C10H10Ni, bonded to 8 C; its sort is unchecked against measurements", "r²SCAN": 858.27, "HSE06": 858.69, "PBEsol": 858.17}, {"member": "Si(100)-(2×1), with one OH and one H on each dimer, and every OH on the same side of the row", "note": "2p3/2 of Ni in C10H10Ni, bonded to 8 C; its sort is unchecked against measurements", "r²SCAN": 858.16, "HSE06": 858.62, "PBEsol": 858.05}], "agreement": {"margin": 0.1, "all methods": {"on_each_member's_sign": {"agree": 2, "disagree": 0}, "on_each_pair's_order": {"agree": 0, "disagree": 0, "too_close_to_tell": 1}}, "HSE06 against r²SCAN": {"on_each_member's_sign": {"agree": 2, "disagree": 0}, "on_each_pair's_order": {"agree": 0, "disagree": 0, "too_close_to_tell": 1}, "mean_difference": 0.44, "mean_absolute_difference_as_percent_of_the_mean_size": 0.1, "mean_absolute_difference_in_changes_between_members_as_percent_of_their_mean_size": 36.4}, "PBEsol against r²SCAN": {"on_each_member's_sign": {"agree": 2, "disagree": 0}, "on_each_pair's_order": {"agree": 1, "disagree": 0}, "mean_difference": -0.105, "mean_absolute_difference_as_percent_of_the_mean_size": 0.0, "mean_absolute_difference_in_changes_between_members_as_percent_of_their_mean_size": 9.1}}}, {"quantity": "C 1s binding energy from the clean face's vacuum level, in eV", "methods_and_checks": ["Plane-wave PAW DFT in VASP 6.6.1, as the difference of total energies with and without a core hole, corrected on a surface for the hole's periodic images. Each functional takes the same structure, which r²SCAN+rVV10 in our DFT code relaxed, mostly from a learned potential's proposal. Each element's binding energies are tied to one measured line, so the functionals' agreement on their size shows little, and it's their changes between members that test them. The runs have a frozen core, and on our test molecules r²SCAN's 2p shifts of Al, Si, P and S were on average 6 to 7% larger than all-electron PySCF's, by up to 0.6 eV, and some metals' were off by as large a share or more. A small shift whose initial- and final-state parts nearly cancel can be off by a larger one. A member with unlike atoms of an element gives the sort that its note names. Unless the quantity names an element, that atom can be of another element from one member to the next, as the one that binds comes first. Outside metals each face has its own zero, its vacuum level, so a change of binding energy between faces includes that of their potentials, and spectra wouldn't show it as it stands. Members can differ in their site and coverage, and their own records have the known errors."], "members": [{"member": "Si(100)-(2×1), with one H on each dimer atom", "note": "1s of C in C10H10Ni, bonded to H and 2 C, and to Si of the surface; its sort is unchecked against measurements", "r²SCAN": 288.95, "HSE06": 288.98, "PBEsol": 289.05}, {"member": "Si(100)-(2×1), with one OH and one H on each dimer, and every OH on the same side of the row", "note": "1s of C in C10H10Ni, bonded to H and 2 C, and to Si of the surface; its sort is unchecked against measurements", "r²SCAN": 288.68, "HSE06": 288.75, "PBEsol": 288.78}], "agreement": {"margin": 0.1, "all methods": {"on_each_member's_sign": {"agree": 2, "disagree": 0}, "on_each_pair's_order": {"agree": 1, "disagree": 0}}, "HSE06 against r²SCAN": {"on_each_member's_sign": {"agree": 2, "disagree": 0}, "on_each_pair's_order": {"agree": 1, "disagree": 0}, "mean_difference": 0.05, "mean_absolute_difference_as_percent_of_the_mean_size": 0.0, "mean_absolute_difference_in_changes_between_members_as_percent_of_their_mean_size": 14.8}, "PBEsol against r²SCAN": {"on_each_member's_sign": {"agree": 2, "disagree": 0}, "on_each_pair's_order": {"agree": 1, "disagree": 0}, "mean_difference": 0.1, "mean_absolute_difference_as_percent_of_the_mean_size": 0.0, "mean_absolute_difference_in_changes_between_members_as_percent_of_their_mean_size": 0.0}}}, {"quantity": "shift from the substrate's own line, of a surface atom that the species has changed, in eV", "methods_and_checks": ["Plane-wave PAW DFT in VASP 6.6.1, as the difference of total energies with and without a core hole, corrected on a surface for the hole's periodic images. Each functional takes the same structure, which r²SCAN+rVV10 in our DFT code relaxed, mostly from a learned potential's proposal. Each element's binding energies are tied to one measured line, so the functionals' agreement on their size shows little, and it's their changes between members that test them. The runs have a frozen core, and on our test molecules r²SCAN's 2p shifts of Al, Si, P and S were on average 6 to 7% larger than all-electron PySCF's, by up to 0.6 eV, and some metals' were off by as large a share or more. A small shift whose initial- and final-state parts nearly cancel can be off by a larger one. A member with unlike atoms of an element gives the sort that its note names. Unless the quantity names an element, that atom can be of another element from one member to the next, as the one that binds comes first. Outside metals each face has its own zero, its vacuum level, so a change of binding energy between faces includes that of their potentials, and spectra wouldn't show it as it stands. Members can differ in their site and coverage, and their own records have the known errors."], "members": [{"member": "Si(100)-(2×1), with one H on each dimer atom", "note": "2p3/2 of surface Si bonded to H and 2 Si, and to C of the species; its sort is unchecked against measurements", "r²SCAN": 0.34, "HSE06": 0.34, "PBEsol": 0.26}, {"member": "Si(100)-(2×1), with one OH and one H on each dimer, and every OH on the same side of the row", "note": "2p3/2 of surface Si bonded to O and 2 Si, and to C of the species; its sort is unchecked against measurements", "r²SCAN": 1.04, "HSE06": 1.04, "PBEsol": 0.91}], "agreement": {"margin": 0.1, "all methods": {"on_each_member's_sign": {"agree": 2, "disagree": 0}, "on_each_pair's_order": {"agree": 1, "disagree": 0}}, "HSE06 against r²SCAN": {"on_each_member's_sign": {"agree": 2, "disagree": 0}, "on_each_pair's_order": {"agree": 1, "disagree": 0}, "mean_difference": 0.0, "mean_absolute_difference_as_percent_of_the_mean_size": 0.0, "mean_absolute_difference_in_changes_between_members_as_percent_of_their_mean_size": 0.0}, "PBEsol against r²SCAN": {"on_each_member's_sign": {"agree": 2, "disagree": 0}, "on_each_pair's_order": {"agree": 1, "disagree": 0}, "mean_difference": -0.105, "mean_absolute_difference_as_percent_of_the_mean_size": 15.2, "mean_absolute_difference_in_changes_between_members_as_percent_of_their_mean_size": 7.1}}}]}